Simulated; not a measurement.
{"formula": "TlBiS2", "space_group": "R-3m", "property": "point defect", "of": {"defect": "interstitial Bi"}, "method": {"name": "HSE06 supercell at one k-point, with the atoms held where r²SCAN+rVV10 left them after a search in PBEsol, and corrected for its size", "program": "VASP 6.6.1, with our DFT code for the band gap and the permittivities, our DFT code for the step to the valence-band top, and pydefect 0.10.1 for the correction", "known_error": "This sort of defect wasn't checked systematically, but donors' levels deeper than 0.1 eV were 0.3 eV from measured ones on average, and anion vacancies' 0.5 eV. Any check of this hybrid's levels against measurement, here or in the notes, used r²SCAN's step from the supercell's highest filled level to the valence-band top. None was repeated with the hybrid's own step, which is used here. That step is calculated in our DFT code, and is taken to be the same in VASP."}, "notes": ["Charges from +3 to +1 were calculated, in a supercell of 48 atoms whose images lie 11.3 Å apart. There, at one mean-value k-point, away from Γ, VASP relaxed 19 defect structures with PBEsol, and then, with r²SCAN+rVV10, the best at each charge that the defect held. A relaxation stops, often at its first step in the second functional, once it is predicted to gain under 4 meV more in the first or 8 meV in the second, and that gain is counted. One that runs out of steps may have up to 50 meV left. The size correction (after Kumagai and Oba) uses a static permittivity of 63 to 101 by axis.", "Only its likeliest places were calculated, so a lower one may have been missed. Only the nearest neighbours are listed, so longer bonds may be left out.", "The remaining notes are on the crystal's structure and ground state.", "The ground state's two gaps alone don't show whether spin–orbit coupling has inverted the bands.", "Without spin–orbit coupling, the gap in r²SCAN+rVV10 of a compound of Pb, Bi or Po can be far wider than the real one, as it is in PbTe and Bi₂Te₃.", "With spin–orbit coupling a gap in r²SCAN+rVV10 is usually too narrow, unless the bands are inverted, so it needn't be nearer the real one than the gap without."], "caution": "Some of these results are doubtful; see the notes after them.", "values": {"host_band_gap_eV": 0.83, "stable_charges": null, "transition_levels": [{"charges": "+3/+1", "above_valence_band_eV": 0.26, "below_conduction_band_eV": 0.57}, {"charges": "+1/0", "above_valence_band_eV": null, "below_conduction_band_eV": null}]}, "structure": {"cell": {"a": 4.095, "c": 22.098}, "sites": [["Tl", "3a", 0, 0, 0], ["Bi", "3b", 0, 0, 0.5], ["S", "6c", 0, 0, 0.2376]], "relaxed_in": "r²SCAN+rVV10", "starting_structure": "a measured one from the Crystallography Open Database"}, "ground_state": {"method": "r²SCAN+rVV10", "program": "our DFT code", "energy_above_hull_meV_per_atom": 0, "magnetic_order": "none"}, "notes_on_the_results": {"notes": ["VASP then ran HSE06 on four of the defect's structures and on the perfect cell, with the atoms held. Those are the states that were stable in r²SCAN or might become so, and the hybrid hasn't tested any other charge. The valence-band top is the perfect cell's highest level, moved by HSE06's own step from its k-point to the true top, and the gap of 0.8 eV is HSE06's by our DFT code. These values leave out spin–orbit coupling, which narrows the ground state's gap by 0.52 eV. The step from the perfect cell's highest filled level to the valence-band top is 0.60 eV, by two HSE06 runs in our DFT code on r²SCAN+rVV10's structures: the perfect supercell at its one k-point, and the crystal's own cell on a k-mesh. Having only one k-point shifts that level, usually downwards through the exact exchange, and counting the step from it cancels that error.", "The study in r²SCAN has these doubts. No charge more negative than +1 was calculated. The defect may rearrange again to take more carriers, so which of those are stable isn't known. The hybrid ran only on its structures, so a level beside a charge of 0 isn't settled here either.", "As the Fermi level rises through the gap, the defect's charge seems to go from +3 to +1, then 0. (+3/+1) lies 0.26 eV above the valence-band top and 0.57 eV below the conduction-band bottom. It takes more than one electron at once (negative U), and there the charge +2 lies 0.21 eV higher. (+1/0) is shallow: no supercell had that charge, and a hydrogen-like model with a calculated band mass of 0.2 free-electron masses binds it by under 0.01 eV. No negative state was found to be stable in the gap.", "At a charge of +3, it has 3 S at 2.62 to 2.67 Å, and one Tl atom has moved 2.8 Å away from it. At a charge of +1, it has 3 S at 2.70 Å and 1 Bi at 3.06 Å, and one Bi atom has moved 1.5 Å away from it.", "Where this defect's charge is +3, an atom has left its site, or a carrier lies some way off, so the defect has no clear centre. The size correction's point charge is then put at whichever of several places, among the defect's parts, makes the correction largest. One point charge describes so extended a defect only roughly, so that energy and its levels are less sure.", "No run was made at a charge of 0, so a deeper state there isn't ruled out. No run was made at a negative charge, since the search stops where PBEsol shows no level of the defect's own for more electrons, so such a state isn't ruled out. That near the valence-band top, and at so high a charge, (+3/+1) may not lie in the gap at all, given the error of the correction for the cell's size. The search stops at a charge of +3, though the defect has more electrons to lose. So a level may be missing where the Fermi level is low. At charges of +3 and +1, five of the structures began with this Bi exchanged with a nearby Tl. Low-lying results were relaxed at neighbouring charges too. The promising ones were relaxed with r²SCAN+rVV10 too, and were to count only where they lay over 0.05 eV below the best other structure. At +3 the hybrid was run both on the best of those structures and on the best other one, and took the lower by its own energies. At +3 that is the first of the two, which isn't r²SCAN+rVV10's choice. At +3 this Bi has taken the place of one Tl, and lies 0.40 Å from that site. So the defect is there really Bi on Tl's site, with an interstitial Tl 3.22 Å away. At +3 that Tl has 4 S at 2.86 to 2.98 Å, 2 Tl at 3.02 Å and 2 Bi at 3.22 to 3.32 Å. No barrier between the forms was calculated, so a higher one may persist, with other levels. Not every stable charge has that form, and a level between two forms holds only in equilibrium, since the atoms have to change places. At +3 a structure with this Bi on Tl's site and one with it as an ordinary interstitial are about equally low, so which of them the defect takes is uncertain. Once this Bi has the site of one Tl, and that atom lies about 4.5 Å away or more, the two are taken as separate defects, and aren't counted here. In PBEsol such a pair lies below the structure that is counted, by about 0.3 eV at +3, with the Tl 4.9 Å away. So there, and perhaps at other charges, the defect is only metastable. Once it has parted, its energies, levels and stable charges would be those two defects', and not these."]}, "run_times": {"this_property": ["Our DFT code, r²SCAN single point, 2 runs (4 atoms): 3 s (100 k-points) and 3 s (392 k-points) on 4 vCPUs (AMD EPYC).", "Our DFT code, r²SCAN single point with band energies, 2 runs (4 atoms, 256 k-points): 3 s (bands at 14 k-points) and 5 s (bands at 150 k-points) on 4 vCPUs (AMD EPYC).", "Our DFT code, HSE06 single point with band energies (4 atoms, 196 k-points, bands at 1 k-point): 44 s on 16 vCPUs (Intel Xeon).", "Our DFT code, r²SCAN single point with band energies (4 atoms, 196 k-points, bands at 4 k-points): 7 s on 4 vCPUs (Intel Xeon).", "Our DFT code, r²SCAN DFPT Γ-point phonons, permittivity and Born charges with their ground state (4 atoms, 392 k-points, further k-points of its own for the field's response): 30 s on 16 vCPUs (Intel Xeon).", "Our DFT code, r²SCAN DFPT Γ-point phonons with their ground state (4 atoms, 1,728 k-points): 38 s on 16 vCPUs (Intel Xeon).", "pydefect, finite-size charge corrections, 27 runs: 2 to 5 s each on 4 vCPUs, summing to 75 s.", "Our DFT code, HSE06 single point of the perfect supercell for the step to the valence-band top (48 atoms, 1 k-point): 34 s on 16 vCPUs (Intel Xeon).", "Our DFT code, HSE06 single point with band edges for the step to the valence-band top (4 atoms, 196 k-points): 28 s on 16 vCPUs (Intel Xeon).", "Its runs, timed or not, include those on the perfect crystal, and the semilocal search for the defect's structures."]}}